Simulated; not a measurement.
{"formula": "CaLa3Mg", "space_group": "C2/m", "property": "magnetic moments under pressure", "method": {"name": "r²SCAN, from cells of slightly less and more volume with the shape and atoms relaxed, at 0 K", "program": "dft", "known_error": "In our tests of r²SCAN on three strongly magnetic metals, the net moment's fall with pressure was within 12% of the measured one in two of them, but three times too small in YFe₂, and in 29 crystals whose d ln m/d ln V was 1 or more, another meta-GGA found no magnetic order in half, and typically differed by a factor of two in the rest."}, "notes": ["The remaining notes are on the crystal's structure and ground state.", "r²SCAN can give a metal moments that are too large, or that the real one lacks, and can choose the wrong order."], "caution": "The crystal's structure or ground state is in some doubt; see the notes after the results.", "structure": {"cell": {"a": 14.114, "b": 3.83, "c": 13.357, "beta": 96.33}, "sites": [["Ca", "4i", 0.2231, 0, 0.2523], ["La", "4i", 0.034, 0, 0.6837], ["La", "4i", 0.1497, 0, 0.9453], ["La", "4i", 0.3617, 0, 0.5146], ["Mg", "4i", 0.4478, 0, 0.8775]], "relaxed_in": "r²SCAN", "starting_structure": "a calculated one from the Alexandria database"}, "values": {"log_moment_slope_with_log_volume": 2.74, "hydrostatic_bulk_modulus_GPa": 22.6}, "ground_state": {"method": "r²SCAN", "program": "dft", "energy_above_hull_meV_per_atom": 43, "magnetic_order": "antiferromagnetic", "kind_of_order_is_decided_in_this_method": false}, "notes_on_the_results": {"notes": ["With 2% less and more volume (steps of 0.02 in ln V), and the shape and atoms relaxed, in the same magnetic order, the pressure changes by +0.47 and −0.44 GPa, which is a bulk modulus of 22.6 GPa. Each 1% of volume changes a by 0.28%, b by 0.32% and c by 0.39%, and the angles too.", "The integral of the spin density's size, which is 0.40 μB per atom, changes by −5.46% when squeezed and by +5.50% when stretched, so d ln m/d ln V is 2.74.", "The remaining notes are on the crystal's structure and ground state.", "The magnetic order is undecided, since the lowest states are too close to rank with confidence.", "In its magnetic order, a distortion shifts atoms by up to 0.03 Å, which is averaged out in the structure that is given."]}, "run_times": {"this_property": ["r²SCAN relaxation in a fixed cell, 11 runs (20 atoms, 140 k-points, spin-polarised): from 8.1 min (3 steps) to 28 min (5 steps) on 16 vCPUs, summing to 3.6 h."]}}